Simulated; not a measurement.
{"formula": "Rh4GeAs3", "space_group": "Pm", "property": "relaxed structure and formation energy", "method": {"name": "r²SCAN", "program": "dft", "known_error": "On compounds other than oxides and halides in our tests, it missed measured formation enthalpies by 0.06 eV per atom and volumes by 1.6% on average. Its competing phases and elements may have used any of our builds. Put on one zero, their energies agreed within 0.13 meV per atom in nine of ten, but about one magnetic run in fifty ended in another state."}, "notes": ["A learned potential took the relaxation's first steps, and DFT finished it. No distortion of lower symmetry was looked for, except any that an order of spins or orbitals brings, so the crystal may be unstable against one.", "The hull is built from a list of measured and predicted phases of these elements, in the same method. Most of those were relaxed by a learned potential and then loosely by DFT, which in a few left the potential's cell as it was.", "In our tests the cohesive energies of 22 transition metals missed by 0.4 eV per atom on average, and a compound carries its elements' errors in proportion.", "The states at the Fermi level are averaged over about 0.1 eV.", "A label such as Rh1 counts that element's sites, in the structure's order.", "The formation energy is relative to fcc Rh, diamond Ge and black As (not its usual form).", "Our list of phases has no other structure of this formula, so none was compared."], "values": {"formation_energy_eV_per_atom": -0.566, "energy_above_hull_meV_per_atom": 7, "cohesive_energy_eV_per_atom": 4.85, "band_gap_eV": 0.0, "states_at_fermi_level_per_eV_per_atom": 0.4, "unenhanced_sommerfeld_coefficient_mJ_per_K2_per_mol_of_atoms": 0.94, "density_g_per_cm3": 9.53, "volume_Å3_per_atom": 15.44, "magnetic_order": "none", "dimensions_of_bonding": 3, "is_polar": true, "nearest_neighbours_Å": {"Rh–As": 2.42, "Rh–Ge": 2.44}, "neighbours": {"Rh1": "5 As (1 at 2.42, 2 at 2.50 and 2 at 2.57 Å), 1 Ge at 2.63 Å and 4 Rh (2 at 2.87 and 2 at 3.00 Å)", "Rh2": "1 Ge at 2.44 Å, 5 As (2 at 2.49, 1 at 2.60 and 2 at 2.61 Å) and 4 Rh (2 at 2.87 and 2 at 3.01 Å)", "Rh3": "4 As (1 at 2.42, 1 at 2.57 and 2 at 2.58 Å), 2 Ge at 2.49 Å and 4 Rh (1 at 2.86, 1 at 2.89 and 2 at 3.00 Å)", "Rh4": "4 As (1 at 2.43, 2 at 2.49 and 1 at 2.63 Å), 2 Ge at 2.58 Å and 4 Rh (1 at 2.86, 1 at 2.89 and 2 at 3.01 Å)", "Ge": "6 Rh at 2.44 to 2.63 Å and 2 As at 2.99 Å [2 more As at 3.42 to 3.44 Å]", "As1 and As3": "6 Rh at 2.42 to 2.63 Å", "As2": "6 Rh at 2.43 to 2.61 Å and 2 Ge at 2.99 Å"}, "shortest_distances_of_other_pairs_Å": {"Ge–Ge": 3.62}, "lowest_mixture_of_other_formulas": [{"formula": "Rh2GeAs", "space_group": "Pmc2_1", "share_of_atoms": 0.5, "formation_energy_eV_per_atom": -0.599, "structure_is_from": "OQMD"}, {"formula": "RhAs2", "space_group": "P2_1/c", "share_of_atoms": 0.25, "formation_energy_eV_per_atom": -0.568, "structure_is_from": "the Materials Project"}, {"formula": "Rh2As", "space_group": "Fm-3m", "share_of_atoms": 0.25, "formation_energy_eV_per_atom": -0.525, "structure_is_from": "the Materials Project"}], "energy_above_that_mixture_meV_per_atom": 7}, "structure": {"cell": {"a": 5.591, "b": 3.619, "c": 6.103, "beta": 90.09}, "sites": [["Rh", "1a", 0, 0, 0], ["Rh", "1a", 0.4993, 0, 0.8931], ["Rh", "1b", 0.0004, 0.5, 0.3916], ["Rh", "1b", 0.4979, 0.5, 0.499], ["Ge", "1a", 0.8043, 0, 0.6077], ["As", "1a", 0.3064, 0, 0.2813], ["As", "1b", 0.1875, 0.5, 0.777], ["As", "1b", 0.6959, 0.5, 0.1086]], "relaxed_in": "r²SCAN", "before_relaxation": {"source": "a calculated one from the Open Quantum Materials Database", "space_group": "Pm", "cell": {"a": 5.649, "b": 3.637, "c": 6.16, "beta": 90.02}, "sites": [["Rh", "1a", 0, 0, 0], ["Rh", "1a", 0.4984, 0, 0.8913], ["Rh", "1b", 0.0048, 0.5, 0.389], ["Rh", "1b", 0.5029, 0.5, 0.4988], ["Ge", "1a", 0.8071, 0, 0.6066], ["As", "1a", 0.3086, 0, 0.281], ["As", "1b", 0.1899, 0.5, 0.7769], ["As", "1b", 0.6968, 0.5, 0.1074]]}}, "notes_on_the_results": {"notes": ["Through their 5 As, Rh1 and Rh2 each share a face with 1 Rh, edges with 5 Rh, and corners with 12 Rh (Rh–As–Rh 73 to 133°). Through their 4 As, Rh3 and Rh4 each share a face with 1 Rh, edges with 2 Rh, and corners with 13 Rh (Rh–As–Rh 70 to 133°). That count leaves out Ge.", "The relaxed crystal is itself among the listed phases, one from OQMD.", "No lower state came from starting with parallel spins."]}, "run_times": {"relaxation_and_ground_state": ["The learned potential PET-MAD, first guess at the structure, which DFT may not use (8 atoms): 12 s on 4 vCPUs (AMD EPYC).", "r²SCAN single point, 4 runs (8 atoms): from 13 s (240 k-points, light settings) to 28 s (240 k-points, spin-polarised, light settings) on 4 vCPUs (AMD EPYC), summing to 85 s.", "r²SCAN single point (8 atoms, 672 k-points): 13 s on 16 vCPUs (AMD EPYC).", "r²SCAN relaxation (8 atoms, 288 k-points, 6 steps): 15 s on 16 vCPUs (AMD EPYC).", "r²SCAN single point with band energies (8 atoms, 400 k-points, bands at 491 k-points): 18 s on 16 vCPUs (AMD EPYC).", "Together these used 19 vCPU-minutes."]}}